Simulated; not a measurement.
{"material": "amorphous SiO₂/largely crystalline HfO₂ with an oxide layer of 50% Mg and 50% Rb", "family": "dipole layers between amorphous silica and largely crystalline hafnia", "design": {"dopant": "Rb", "codopant": "Mg", "share": 50}, "added_cations_1e14_per_cm2": {"Mg": 3.63, "Rb": 3.63}, "method": "Learned potentials made this structure. NEP89 quenched the two films, and PET-MAD relaxed them, and then, with every mass set to 25 u, melted the middle of the stack at 5000 K, held it at 3200 K for 4.5 ps, cooled it to 1400 K in 9 ps and then to 100 K, and relaxed it. r²SCAN at 500 eV (PAW, Γ point, dipole correction) then relaxed it for up to 12 steps, towards 0.12 eV/Å. Atoms tagged 0 stayed where the potentials put them, and those tagged 2 moved as one body. The undoped stacks' and crystalline oxides' values were calculated beforehand in the DFT code, with the same PAW files. A threshold shift is the vacuum step of a blank, which is the same stack with a layer of HfO₂, less this stack's.", "check_against_measurements": "This method missed its check: for six elements, differences between mean shifts were 0.32 V off, where 0.25 was allowed and predicting no change gives 0.44. That supports a large change's direction, and not its size. The other quantities are unchecked. No measured shift was compared for Rb.", "limits": "There is no silicon channel, gate metal or fixed charge, and the layer was put at the interface by hand. The potentials have no explicit long-range electrostatics. PET-MAD's energies favour large dipoles more than r²SCAN's do, so it probably exaggerates differences between layers. The slab's free faces can set its gap. The melt's height is fixed by an assumed volume for each oxide, which the added thickness mostly repeats.", "note": "This is one small glass. Its step scatters from glass to glass by 0.6 to 1.2 V, depending on the layer, so only the mean of many is a prediction. A state's shares are as the DFT code divides it among the atoms, and another division would give other shares.", "zero_of_the_shifts": "The blank only adds HfO₂ to HfO₂, which should shift nothing, yet its vacuum step lies 0.26 ± 0.05 V from that of the stack with no layer, for an unknown cause. So the zero of these shifts is unsure by about that much, and those from the blank were mostly more negative than the measured ones.", "threshold_shift_of_all_cells_V": {"mean": -1.329, "standard_error": 0.092, "cells": 126, "mean_from_the_stack_with_no_layer": -1.071}, "r2SCAN": {"vacuum_step_hafnia_less_silica_eV": -0.611, "slab_gap_eV": 3.576, "highest_filled_state_shares": {"O": 0.93, "Si": 0.01, "Hf": 0.05, "Rb": 0.0, "Mg": 0.01}, "lowest_empty_state_shares": {"O": 0.41, "Si": 0.0, "Hf": 0.56, "Rb": 0.01, "Mg": 0.02}, "threshold_shift_V": -1.285, "largest_force_left_eV_per_angstrom": 0.082, "dopants": {"Mg": {"effective_coordination_number": 4.17, "oxygen_bond_angstrom": 2.001, "share_of_its_oxygens_on_Si": 0.53, "share_of_its_oxygens_on_Hf": 0.59}, "Rb": {"effective_coordination_number": 6.71, "oxygen_bond_angstrom": 2.913, "share_of_its_oxygens_on_Si": 0.71, "share_of_its_oxygens_on_Hf": 0.38}}, "Si_O_Si_bridges": 44, "oxygens_on_one_Si": 9, "O_O_bonds": 0}, "structure_from_the_learned_potentials": {"cell_angstrom": [10.5, 10.5, 29.0], "elements": "O O O O Si Si O Si Si Si Si O O Si O O O O Si O O O Si O O O Si Si O Si Si Si Si O O O O Si O O O Si O Si O O O O Si O O O O O O Si Si O Si O O O O O Si O O O O Si O O Hf O O O O O O O O O O O O O O Hf O Hf O Hf O O Hf O O O O O Hf Hf O Hf O O O O O Hf O Hf Hf Hf O Hf O Hf O Hf O O O O O O Hf Hf Hf O Hf O O O Hf Hf Hf O O O O Hf Hf O Rb Mg O O Mg Mg O Mg Rb Rb O O Rb O", "tags": "11100110101111110100100100100100010101110111101110000011010011101010010111211112112221122211221212112121222222211222121212121112221211212112111211111111111111", "positions_angstrom": [[2.732, 4.362, 13.513], [8.588, 1.172, 12.639], [3.26, 6.888, 14.427], [1.158, 9.436, 7.524], [10.282, 9.322, 8.33], [6.702, 4.78, 12.454], [2.283, 8.851, 10.591], [3.871, 9.848, 6.838], [4.022, 3.415, 13.161], [7.702, 5.45, 6.79], [2.908, 10.217, 9.927], [1.344, 3.516, 10.952], [1.048, 6.46, 10.678], [0.053, 7.537, 13.903], [7.442, 5.456, 13.73], [4.098, 2.246, 14.26], [6.388, 6.367, 6.591], [1.744, 0.918, 10.176], [8.786, 3.986, 9.183], [4.925, 8.612, 6.668], [10.164, 4.71, 9.478], [4.45, 1.598, 9.16], [5.206, 7.167, 7.351], [9.664, 1.998, 10.627], [5.641, 7.363, 8.916], [8.546, 9.056, 5.75], [0.882, 8.067, 10.89], [4.771, 2.083, 7.647], [7.656, 3.997, 6.055], [1.124, 4.916, 10.086], [1.164, 9.407, 5.912], [3.706, 4.853, 8.246], [9.131, 0.048, 6.153], [4.776, 4.976, 9.479], [3.899, 6.18, 7.311], [7.812, 3.477, 10.336], [9.299, 10.493, 7.783], [7.534, 6.874, 14.638], [6.57, 1.359, 11.018], [0.303, 8.317, 12.393], [9.624, 7.906, 7.87], [9.894, 1.319, 13.649], [10.376, 8.996, 9.932], [8.047, 2.228, 11.415], [4.155, 0.08, 10.977], [0.422, 7.996, 5.504], [5.162, 4.636, 13.033], [6.67, 5.743, 11.139], [5.353, 6.331, 10.225], [3.931, 3.467, 7.415], [6.352, 2.299, 7.514], [4.395, 0.877, 6.603], [0.125, 0.099, 5.447], [2.744, 9.601, 5.654], [9.852, 2.696, 14.49], [0.743, 1.962, 11.049], [9.46, 7.758, 6.234], [9.845, 0.099, 14.685], [7.792, 2.586, 6.861], [8.871, 6.288, 6.014], [4.309, 9.895, 15.387], [0.82, 6.126, 13.579], [4.505, 7.067, 11.338], [8.246, 1.367, 5.871], [4.956, 1.513, 10.731], [8.867, 2.793, 8.072], [4.262, 2.638, 11.697], [2.251, 5.004, 8.945], [7.91, 5.144, 8.395], [2.178, 5.675, 14.355], [3.472, 9.816, 8.426], [7.425, 3.315, 12.626], [0.108, 3.859, 16.09], [1.727, 2.337, 16.33], [1.577, 9.504, 23.55], [5.552, 9.224, 19.07], [0.79, 8.252, 15.126], [7.294, 6.648, 16.204], [9.056, 3.811, 17.62], [6.82, 6.006, 23.553], [3.662, 1.113, 17.775], [3.097, 7.541, 17.612], [1.892, 7.754, 21.734], [9.635, 9.509, 23.501], [9.631, 6.014, 23.508], [9.893, 8.483, 17.609], [9.424, 5.087, 15.362], [5.672, 0.757, 23.122], [4.422, 4.264, 21.54], [8.264, 6.01, 22.031], [3.16, 9.514, 19.956], [4.236, 7.836, 19.35], [4.422, 0.757, 21.535], [7.148, 4.259, 21.738], [4.732, 4.436, 19.398], [7.147, 0.758, 21.737], [0.551, 6.233, 19.212], [4.378, 6.016, 23.499], [8.462, 6.037, 19.607], [0.545, 2.5, 19.814], [5.676, 4.258, 23.125], [4.649, 0.502, 19.437], [7.146, 7.758, 21.74], [2.03, 2.319, 18.38], [1.895, 0.757, 21.733], [9.674, 0.758, 21.547], [9.634, 2.508, 23.502], [6.821, 9.508, 23.553], [1.892, 4.26, 21.728], [3.01, 9.506, 22.017], [4.379, 9.509, 23.49], [9.739, 0.851, 19.421], [0.051, 10.04, 16.53], [0.429, 0.756, 23.128], [9.673, 4.26, 21.548], [5.672, 7.757, 23.126], [8.961, 0.838, 17.519], [0.43, 4.257, 23.129], [8.94, 7.562, 14.078], [0.427, 7.755, 23.132], [5.546, 6.294, 19.014], [1.576, 6.003, 23.552], [8.864, 9.517, 19.926], [1.577, 2.51, 23.545], [6.266, 1.232, 18.678], [3.488, 2.485, 19.912], [3.369, 1.06, 15.833], [3.012, 6.008, 22.02], [8.262, 9.508, 22.029], [4.379, 2.509, 23.489], [9.903, 4.19, 19.413], [6.821, 2.508, 23.549], [0.886, 0.485, 18.309], [6.373, 3.97, 18.406], [8.264, 2.508, 22.028], [9.646, 7.664, 19.379], [3.011, 2.509, 22.015], [3.438, 4.202, 17.93], [8.527, 2.538, 19.851], [9.674, 7.755, 21.547], [0.932, 4.106, 18.034], [2.172, 5.783, 18.009], [7.473, 2.412, 17.658], [4.421, 7.756, 21.537], [2.535, 9.879, 13.147], [8.12, 3.758, 14.639], [6.369, 7.765, 13.936], [3.164, 5.954, 19.872], [2.891, 8.443, 15.817], [4.788, 6.89, 13.239], [1.737, 5.278, 15.891], [7.136, 5.74, 17.941], [6.372, 0.439, 14.0], [7.79, 8.749, 11.494], [7.088, 2.554, 15.784], [0.72, 1.41, 12.611], [6.898, 9.344, 16.863], [1.918, 10.221, 15.959]]}, "structure_after_r2SCAN": {"cell_angstrom": [10.5, 10.5, 29.0], "elements": "O O O O Si Si O Si Si Si Si O O Si O O O O Si O O O Si O O O Si Si O Si Si Si Si O O O O Si O O O Si O Si O O O O Si O O O O O O Si Si O Si O O O O O Si O O O O Si O O Hf O O O O O O O O O O O O O O Hf O Hf O Hf O O Hf O O O O O Hf Hf O Hf O O O O O Hf O Hf Hf Hf O Hf O Hf O Hf O O O O O O Hf Hf Hf O Hf O O O Hf Hf Hf O O O O Hf Hf O Rb Mg O O Mg Mg O Mg Rb Rb O O Rb O", "tags": "11100110101111110100100100100100010101110111101110000011010011101010010111211112112221122211221212112121222222211222121212121112221211212112111211111111111111", "positions_angstrom": [[2.918, 4.378, 13.371], [8.724, 1.102, 12.54], [3.476, 6.891, 14.322], [1.158, 9.436, 7.524], [10.282, 9.322, 8.33], [6.881, 4.744, 12.351], [2.336, 8.872, 10.545], [3.871, 9.848, 6.838], [4.206, 3.432, 13.065], [7.702, 5.45, 6.79], [2.951, 10.25, 9.909], [1.381, 3.535, 10.928], [1.058, 6.493, 10.621], [0.256, 7.533, 13.834], [7.692, 5.444, 13.564], [4.321, 2.253, 14.135], [6.388, 6.367, 6.591], [1.794, 0.953, 10.075], [8.786, 3.986, 9.183], [4.925, 8.612, 6.668], [10.151, 4.72, 9.503], [4.45, 1.598, 9.16], [5.206, 7.167, 7.351], [9.729, 2.045, 10.556], [5.641, 7.363, 8.916], [8.546, 9.056, 5.75], [0.942, 8.096, 10.849], [4.771, 2.083, 7.647], [7.656, 3.997, 6.055], [1.127, 4.936, 10.082], [1.164, 9.407, 5.912], [3.706, 4.853, 8.246], [9.131, 0.048, 6.153], [4.797, 4.967, 9.458], [3.899, 6.18, 7.311], [7.789, 3.432, 10.292], [9.299, 10.493, 7.783], [7.763, 6.827, 14.514], [6.652, 1.296, 10.967], [0.419, 8.36, 12.357], [9.624, 7.906, 7.87], [10.04, 1.244, 13.539], [10.408, 9.023, 9.924], [8.135, 2.174, 11.354], [4.206, 0.084, 10.962], [0.422, 7.996, 5.504], [5.368, 4.621, 12.985], [6.762, 5.736, 11.054], [5.401, 6.308, 10.202], [3.931, 3.467, 7.415], [6.352, 2.299, 7.514], [4.395, 0.877, 6.603], [0.125, 0.099, 5.447], [2.744, 9.601, 5.654], [10.048, 2.607, 14.39], [0.812, 1.975, 10.973], [9.46, 7.758, 6.234], [10.044, -0.001, 14.537], [7.792, 2.586, 6.861], [8.871, 6.288, 6.014], [4.573, 9.86, 15.222], [1.05, 6.158, 13.43], [4.584, 7.045, 11.331], [8.246, 1.367, 5.871], [5.038, 1.492, 10.694], [8.867, 2.793, 8.072], [4.393, 2.682, 11.598], [2.251, 5.004, 8.945], [7.91, 5.144, 8.395], [2.39, 5.695, 14.219], [3.472, 9.816, 8.426], [7.593, 3.269, 12.575], [0.378, 3.816, 15.929], [1.996, 2.296, 16.16], [1.971, 9.468, 23.353], [5.864, 9.18, 18.769], [1.022, 8.218, 15.051], [7.543, 6.555, 16.067], [9.356, 3.808, 17.434], [7.214, 5.97, 23.356], [3.983, 1.086, 17.594], [3.426, 7.487, 17.432], [2.286, 7.717, 21.536], [10.029, 9.473, 23.304], [10.025, 5.977, 23.311], [10.176, 8.447, 17.438], [9.73, 5.041, 15.137], [6.066, 0.72, 22.925], [4.816, 4.227, 21.343], [8.658, 5.973, 21.834], [3.528, 9.472, 19.764], [4.584, 7.788, 19.148], [4.816, 0.72, 21.338], [7.541, 4.222, 21.54], [5.044, 4.384, 19.206], [7.54, 0.721, 21.54], [0.878, 6.208, 19.024], [4.772, 5.98, 23.301], [8.806, 5.987, 19.437], [0.89, 2.47, 19.634], [6.07, 4.221, 22.928], [4.99, 0.452, 19.232], [7.54, 7.722, 21.543], [2.354, 2.302, 18.21], [2.289, 0.72, 21.536], [10.068, 0.721, 21.35], [10.028, 2.471, 23.305], [7.214, 9.472, 23.356], [2.286, 4.224, 21.53], [3.404, 9.469, 21.82], [4.773, 9.472, 23.293], [10.086, 0.815, 19.242], [0.334, 10.012, 16.377], [0.823, 0.719, 22.931], [10.067, 4.224, 21.351], [6.065, 7.721, 22.929], [9.317, 0.829, 17.324], [0.824, 4.22, 22.932], [9.152, 7.547, 14.012], [0.821, 7.718, 22.934], [5.887, 6.24, 18.868], [1.97, 5.966, 23.354], [9.198, 9.487, 19.739], [1.97, 2.473, 23.347], [6.623, 1.166, 18.502], [3.844, 2.455, 19.714], [3.644, 1.026, 15.675], [3.406, 5.971, 21.823], [8.656, 9.472, 21.832], [4.773, 2.472, 23.292], [10.235, 4.164, 19.23], [7.214, 2.471, 23.352], [1.221, 0.428, 18.147], [6.689, 3.916, 18.237], [8.658, 2.471, 21.831], [9.972, 7.624, 19.198], [3.405, 2.473, 21.818], [3.754, 4.164, 17.727], [8.88, 2.507, 19.65], [10.068, 7.718, 21.35], [1.249, 4.071, 17.862], [2.489, 5.742, 17.827], [7.795, 2.374, 17.496], [4.815, 7.72, 21.34], [2.66, 9.831, 13.085], [8.369, 3.736, 14.51], [6.6, 7.737, 13.839], [3.498, 5.902, 19.673], [3.186, 8.429, 15.7], [5.006, 6.891, 13.188], [1.982, 5.258, 15.74], [7.458, 5.682, 17.805], [6.562, 0.429, 13.884], [7.915, 8.683, 11.441], [7.349, 2.512, 15.636], [0.841, 1.355, 12.492], [7.289, 9.315, 16.644], [2.187, 10.207, 15.777]]}, "run_times": ["melt and quench of 2 cells with the learned potential PET-MAD, 64 runs (158 atoms): 4,064 to 5,571 s each on 4 vCPUs (AMD EPYC).", "r²SCAN relaxation, 126 runs (158 atoms): 115 to 1,168 s each on 16 vCPUs (AMD EPYC, Intel Xeon).", "HSE06 single point, 4 runs (158 atoms): 514 to 966 s each on 16 vCPUs (AMD EPYC, Intel Xeon)."]}